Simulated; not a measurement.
{"formula": "NaSr3TaO6", "space_group": "R-3c", "property": "infrared spectrum", "method": {"name": "r²SCAN, from the harmonic vibrations at Γ and the Born charges", "program": "dft", "known_error": "In our tests of r²SCAN on 200 measured infrared and Raman lines of 41 crystals, half of the frequencies were within 1.6% and nine in ten within 7%, soft ones worst, but no intensity was compared with a measurement."}, "notes": ["By symmetry, the optical modes are 4A1g + 10Eg, seen in Raman spectra alone; 6A2u + 11Eu, seen in infrared spectra alone; and 5A1u + 6A2g, seen in neither.", "Only a few kinds of bond are examined in naming a mode's motion, so it may also stretch others.", "The lines are at their harmonic, transverse frequencies. Stability away from Γ wasn't calculated. Intensities are areas, averaged over directions and for a mole of the formula as it's written. A relative one has the largest as 100, and is null where symmetry forbids the line. Brackets give the direction of the field that is absorbed. Only the main shares of the kinetic energy are given.", "The values leave out spin–orbit coupling.", "The remaining notes are on the crystal's structure and ground state.", "In a wide-gap oxide of Ti, V, Nb, Ta, Mo or W, the gap in r²SCAN is typically 0 to 15% below the measured edge of absorption, by our tests."], "caution": "Some of these results are doubtful; see the notes after them.", "values": {"infrared_active_lines": 17, "strongest_line_cm-1": 300, "its_intensity_km_per_mol": 1888, "total_intensity_km_per_mol": 8757, "highest_polar_longitudinal_frequency_cm-1": 644, "lines": [{"frequency_cm-1": 94, "symmetry": "Eu (⊥ c)", "relative_intensity": 2, "raman_active": false, "kinetic_energy": "Sr 69%, Ta 26%"}, {"frequency_cm-1": 95, "symmetry": "A2u (∥ c)", "relative_intensity": 0, "raman_active": false, "kinetic_energy": "Sr 68%, Ta 23%"}, {"frequency_cm-1": 112, "symmetry": "A1g", "relative_intensity": null, "raman_active": true, "kinetic_energy": "Sr 98%"}, {"frequency_cm-1": 114, "symmetry": "A1u", "relative_intensity": null, "raman_active": false, "kinetic_energy": "Ta 48%, Sr 45%"}, {"frequency_cm-1": 117, "symmetry": "Eu (⊥ c)", "relative_intensity": 1, "raman_active": false, "kinetic_energy": "Sr 65%, Ta 26%"}, {"frequency_cm-1": 118, "symmetry": "Eg", "relative_intensity": null, "raman_active": true, "kinetic_energy": "Sr 73%, Na 19%"}, {"frequency_cm-1": 124, "symmetry": "A2g", "relative_intensity": null, "raman_active": false, "kinetic_energy": "Sr 99%"}, {"frequency_cm-1": 140, "symmetry": "Eg", "relative_intensity": null, "raman_active": true, "kinetic_energy": "Sr 73%, Na 18%"}, {"frequency_cm-1": 154, "symmetry": "Eu (⊥ c)", "relative_intensity": 2, "raman_active": false, "kinetic_energy": "Ta 47%, Na 22%, Sr 16%", "motion": "shifts TaO₆ groups"}, {"frequency_cm-1": 154, "symmetry": "A2u (∥ c)", "relative_intensity": 5, "raman_active": false, "kinetic_energy": "Sr 73%, Ta 16%"}, {"frequency_cm-1": 156, "symmetry": "Eg", "relative_intensity": null, "raman_active": true, "kinetic_energy": "Sr 90%"}, {"frequency_cm-1": 171, "symmetry": "A1u", "relative_intensity": null, "raman_active": false, "kinetic_energy": "Sr 51%, Ta 35%"}, {"frequency_cm-1": 172, "symmetry": "A2g", "relative_intensity": null, "raman_active": false, "kinetic_energy": "O 98%", "motion": "turns TaO₆ groups"}, {"frequency_cm-1": 175, "symmetry": "Eu (⊥ c)", "relative_intensity": 77, "raman_active": false, "kinetic_energy": "Sr 43%, O 31%, Na 22%"}, {"frequency_cm-1": 187, "symmetry": "A2g", "relative_intensity": null, "raman_active": false, "kinetic_energy": "Sr 97%"}, {"frequency_cm-1": 197, "symmetry": "Eu (⊥ c)", "relative_intensity": 4, "raman_active": false, "kinetic_energy": "Sr 43%, Na 37%"}, {"frequency_cm-1": 199, "symmetry": "Eg", "relative_intensity": null, "raman_active": true, "kinetic_energy": "Sr 51%, Na 31%, O 18%"}, {"frequency_cm-1": 214, "symmetry": "A1g", "relative_intensity": null, "raman_active": true, "kinetic_energy": "O 98%", "motion": "turns TaO₆ groups"}, {"frequency_cm-1": 219, "symmetry": "A2u (∥ c)", "relative_intensity": 3, "raman_active": false, "kinetic_energy": "O 92%", "motion": "bends TaO₆ groups"}, {"frequency_cm-1": 220, "symmetry": "Eg", "relative_intensity": null, "raman_active": true, "kinetic_energy": "O 93%", "motion": "turns TaO₆ groups"}, {"frequency_cm-1": 231, "symmetry": "Eg", "relative_intensity": null, "raman_active": true, "kinetic_energy": "O 64%, Na 30%", "motion": "turns TaO₆ groups"}, {"frequency_cm-1": 263, "symmetry": "Eu (⊥ c)", "relative_intensity": 0, "raman_active": false, "kinetic_energy": "O 95%", "motion": "bends TaO₆ groups"}, {"frequency_cm-1": 275, "symmetry": "A1u", "relative_intensity": null, "raman_active": false, "kinetic_energy": "O 97%", "motion": "bends TaO₆ groups"}, {"frequency_cm-1": 289, "symmetry": "Eu (⊥ c)", "relative_intensity": 38, "raman_active": false, "kinetic_energy": "O 70%, Ta 20%", "motion": "bends TaO₆ groups"}, {"frequency_cm-1": 300, "symmetry": "Eu (⊥ c)", "relative_intensity": 100, "raman_active": false, "kinetic_energy": "O 78%, Ta 16%", "motion": "bends TaO₆ groups"}, {"frequency_cm-1": 307, "symmetry": "A2u (∥ c)", "relative_intensity": 84, "raman_active": false, "kinetic_energy": "O 66%, Na 27%"}, {"frequency_cm-1": 313, "symmetry": "A2g", "relative_intensity": null, "raman_active": false, "kinetic_energy": "Na 94%"}, {"frequency_cm-1": 336, "symmetry": "A2u (∥ c)", "relative_intensity": 5, "raman_active": false, "kinetic_energy": "Na 62%, Ta 21%, O 16%"}, {"frequency_cm-1": 368, "symmetry": "Eu (⊥ c)", "relative_intensity": 15, "raman_active": false, "kinetic_energy": "O 82%", "motion": "bends TaO₆ groups"}, {"frequency_cm-1": 390, "symmetry": "Eg", "relative_intensity": null, "raman_active": true, "kinetic_energy": "O 100%", "motion": "bends TaO₆ groups"}, {"frequency_cm-1": 391, "symmetry": "A1u", "relative_intensity": null, "raman_active": false, "kinetic_energy": "O 85%", "motion": "bends TaO₆ groups"}, {"frequency_cm-1": 395, "symmetry": "A2g", "relative_intensity": null, "raman_active": false, "kinetic_energy": "O 96%", "motion": "bends TaO₆ groups"}, {"frequency_cm-1": 412, "symmetry": "Eg", "relative_intensity": null, "raman_active": true, "kinetic_energy": "O 100%", "motion": "bends TaO₆ groups"}, {"frequency_cm-1": 430, "symmetry": "A1g", "relative_intensity": null, "raman_active": true, "kinetic_energy": "O 100%", "motion": "bends TaO₆ groups"}, {"frequency_cm-1": 467, "symmetry": "A2u (∥ c)", "relative_intensity": 51, "raman_active": false, "kinetic_energy": "O 96%", "motion": "stretches Ta–O antisymmetrically"}, {"frequency_cm-1": 474, "symmetry": "Eu (⊥ c)", "relative_intensity": 9, "raman_active": false, "kinetic_energy": "O 98%", "motion": "stretches Ta–O antisymmetrically"}, {"frequency_cm-1": 522, "symmetry": "A1u", "relative_intensity": null, "raman_active": false, "kinetic_energy": "O 97%", "motion": "stretches Ta–O antisymmetrically"}, {"frequency_cm-1": 525, "symmetry": "Eu (⊥ c)", "relative_intensity": 68, "raman_active": false, "kinetic_energy": "O 95%", "motion": "stretches Ta–O antisymmetrically"}, {"frequency_cm-1": 543, "symmetry": "Eg", "relative_intensity": null, "raman_active": true, "kinetic_energy": "O 100%", "motion": "stretches Ta–O antisymmetrically"}, {"frequency_cm-1": 583, "symmetry": "Eg", "relative_intensity": null, "raman_active": true, "kinetic_energy": "O 99%", "motion": "stretches Ta–O antisymmetrically"}, {"frequency_cm-1": 722, "symmetry": "A2g", "relative_intensity": null, "raman_active": false, "kinetic_energy": "O 100%", "motion": "stretches Ta–O symmetrically"}, {"frequency_cm-1": 724, "symmetry": "A1g", "relative_intensity": null, "raman_active": true, "kinetic_energy": "O 100%", "motion": "stretches Ta–O symmetrically"}]}, "structure": {"cell": {"a": 9.789, "c": 11.582}, "sites": [["Na", "6a", 0, 0, 0.25], ["Sr", "18e", 0.3509, 0, 0.25], ["Ta", "6b", 0, 0, 0], ["O", "36f", 0.0257, 0.1789, 0.4006]], "relaxed_in": "r²SCAN", "starting_structure": "a calculated one from the Materials Project"}, "ground_state": {"method": "r²SCAN", "program": "dft", "energy_above_hull_meV_per_atom": 0, "magnetic_order": "none"}, "notes_on_the_results": {"notes": ["The second strongest line, at 307 cm⁻¹, is 84% as strong as the strongest, so a small error could make them change places.", "The Born charges, as means over directions and each element's atoms, are 0.98 for Na, 2.50 for Sr, 6.07 for Ta and −2.42 for O. A line's dipole needn't follow from the mean Born charges, since their principal values run from −3.74 to −1.66 for O."]}, "run_times": {"this_property": ["r²SCAN DFPT Γ-point phonons, permittivity and Born charges with their ground state (22 atoms, 32 k-points, further k-points of its own for the field's response): 47 s on 16 vCPUs (Intel Xeon)."]}}